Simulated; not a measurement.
{"formula": "Ca2NiN2", "space_group": "I4/mmm", "property": "magnetic ordering temperature, exchange couplings and magnons", "method": {"name": "r²SCAN linear response, with a classical Monte Carlo", "program": "The DFT code and UppASD 6.0.2"}, "notes": ["The spins are turned slightly, with all the electrons free to relax, and the energy is mapped on E = −Σ J e·e over pairs of unit vectors, so a positive J favours parallel spins.", "The Curie–Weiss temperature is much rougher than an ordering temperature, and can have the wrong sign where couplings compete.", "A coupling's neighbours are the number of such pairs that an atom of its first site has, on average.", "With the same couplings, quantum spins S would have mean-field and Curie–Weiss temperatures (S + 1)/S times as large as these classical ones.", "The remaining notes are on the crystal's structure and ground state.", "r²SCAN can choose the wrong magnetic order, or give one to a crystal that really has none."], "caution": "Some of these results are doubtful; see the notes after them.", "structure": {"cell": {"a": 3.558, "c": 12.084}, "sites": [["Ca", "4e", 0, 0, 0.3473], ["Ni", "2a", 0, 0, 0], ["N", "4e", 0, 0, 0.1444]], "relaxed_in": "r²SCAN", "starting_structure": "a measured one from the Crystallography Open Database"}, "values": {"neel_temperature_K": null, "mean_field_temperature_K": 104, "curie_weiss_temperature_K": -320, "model_keeps_the_order": true, "magnon_bandwidth_meV": 39, "fastest_magnon_speed_km_per_s": 13, "mean_spins_with_what_they_induce_μB": {"Ni": 1.88}, "chief_couplings": [{"pair": "Ni–Ni", "distance_Å": 3.56, "neighbours": 4, "spins": "opposed", "J_meV": -11.7}, {"pair": "Ni–Ni", "distance_Å": 5.03, "neighbours": 4, "spins": "parallel", "J_meV": -5.2}, {"pair": "Ni–Ni", "distance_Å": 6.54, "neighbours": 4, "spins": "parallel", "J_meV": -2.5}, {"pair": "Ni–Ni", "distance_Å": 6.54, "neighbours": 4, "spins": "opposed", "J_meV": -1.8}, {"pair": "Ni–Ni", "distance_Å": 8.26, "neighbours": 8, "spins": "parallel", "J_meV": 0.18}, {"pair": "Ni–Ni", "distance_Å": 8.26, "neighbours": 8, "spins": "opposed", "J_meV": 0.11}]}, "ground_state": {"method": "r²SCAN", "program": "dft", "energy_above_hull_meV_per_atom": 0, "magnetic_order": "antiferromagnetic"}, "notes_on_the_results": {"notes": ["In this calculation it is an insulator. The moment on N (0.37 μB) counts as induced, and not as a spin. Induced moments are by Hirshfeld's partitioning.", "All of one atom's couplings add up to: Ni +25.2 meV. In such a sum each counts as positive where it favours this order. The model fades them out between 7 and 14 Å, and each sum is of the faded ones, though the chief couplings are given whole. Pairs that the crystal's symmetry relates have different couplings in this order, which no Heisenberg model on a rigid lattice would give. The couplings are therefore averaged, and then add up to: Ni +27.0 meV. In the model, parallel spins lie 55 meV per spin above this order, with the structure held.", "This order isn't quite stable in the model, but cooling it in UppASD finds nothing that is lower by a thousandth of its energy. That is for the averaged couplings. With those that were calculated, a small turn lowers this order's energy. But the DFT code, with all the couplings that its k-mesh gives and none faded out, warned that the order is unstable. So it is doubtful that the order holds, though the model keeps it.", "In a classical Monte Carlo (UppASD) it orders at 24 K, against 104 K in mean field. In two directions or three the order has next to no stiffness against a slow twist, since its couplings are weak there, or cancel. The Monte Carlo's figure then rests on what little holds the order together, and on the shape of the sample that was simulated, so it isn't given as a value. Whether and where the real crystal orders would also depend on quantum fluctuations and on the anisotropy, which is left out.", "The magnons are from linear spin-wave theory without anisotropy. The long waves' speed in the slowest direction couldn't be settled.", "The response is on a k-mesh of 256 points, with a smearing of 0.05 eV.", "For Cr, Mn, Fe and Ni, r²SCAN's couplings are usually too strong (judging by Alaei et al., arXiv:2504.15764). Classical spins order too low, which partly hides that in the temperature.", "The remaining notes are on the crystal's structure and ground state.", "Without a U, the gap in r²SCAN of a compound with moments on an open d shell can be several times too narrow."]}, "run_times": {"this_property": ["r²SCAN single point (10 atoms, 120 k-points, spin-polarised, light settings): 6 s on 4 vCPUs (AMD EPYC).", "r²SCAN single point with exchange couplings (10 atoms, 256 k-points, spin-polarised): 1.7 min on 16 vCPUs (Intel Xeon).", "UppASD, classical Heisenberg Monte Carlo temperature scan with the model's ground state and spin waves (2 spins and 150 couplings per cell, supercells of some thousands of spins): 2.2 min on 2 vCPUs (AMD EPYC).", "Together these used 32 vCPU-minutes."]}}